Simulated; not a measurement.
{"formula": "Y2Rh2Ga", "space_group": "C2/c", "property": "plasma frequency and Fermi velocity", "method": {"name": "r²SCAN", "program": "The DFT code and BoltzTraP2 26.3.1", "known_error": "In our tests on 28 metals, its plasma frequencies missed the measured ones by 13% in the median and were mostly too high, most of all in the magnets Fe and FeSn, at 1.7 and 2.6 times the measured."}, "notes": ["BoltzTraP2 interpolated the bands from 2263 irreducible k-points. The sums over the Fermi surface are at 300 K, without spin–orbit coupling. The plasma frequency is Drude's, unscreened. All electrons are taken to have one mean free path λ, which isn't calculated. Correlations that make electrons heavier are left out."], "caution": "The crystal's structure or ground state is in some doubt; see the notes after the results.", "structure": {"cell": {"a": 10.084, "b": 5.403, "c": 7.574, "beta": 104.52}, "sites": [["Y", "8f", 0.1462, 0.1498, 0.149], ["Rh", "8f", 0.1321, 0.3619, 0.5062], ["Ga", "4e", 0, 0.6442, 0.25]], "relaxed_in": "r²SCAN", "starting_structure": "a calculated one from the Alexandria database"}, "values": {"plasma_frequency_eV": 2.42, "rms_fermi_velocity_1e5_m_per_s": 3.24, "resistivity_times_mean_free_path_1e-16_ohm_m2": 29.7, "lowest_plasma_frequency_eV": 1.71, "highest_plasma_frequency_eV": 3.03, "resistivity_times_mean_free_path_along_best_axis_1e-16_ohm_m2": 20.0, "resistivity_times_mean_free_path_along_worst_axis_1e-16_ohm_m2": 49.8}, "ground_state": {"method": "r²SCAN", "program": "dft", "energy_above_hull_meV_per_atom": 6, "magnetic_order": "none"}, "notes_on_the_results": {"notes": ["The plasma frequency is 3.03 eV at 5° from the normal to the ab plane, 2.34 along b and 1.71 at 5° from a, with a root mean square of 2.42. On their own k-mesh, these sums have 0.43 states per eV and atom at the Fermi level.", "The resistivity times λ is 20.0 × 10⁻¹⁶ Ω m² at 5° from the normal to the ab plane, 32.3 along b and 49.8 at 5° from a, with a harmonic mean of 29.7.", "The remaining notes are on the crystal's structure and ground state.", "The crystal lies 6 meV per atom above another structure of this formula, one built by analogy with a form of Y₂Co₂Ga, in space group Immm."]}, "run_times": {"this_property": ["r²SCAN single point with band energies, 8 runs (10 atoms, 240 k-points): from 14 s (bands at 113 k-points) to 35 s (bands at 1,132 k-points) on 16 vCPUs (AMD EPYC), summing to 3.2 min.", "BoltzTraP2, band interpolation and Boltzmann transport, 4 runs (10 atoms, 6 bands): from 2 s (113 irreducible k-points) to 18 s (2,263 irreducible k-points) on 4 vCPUs (Intel Xeon), summing to 26 s.", "Together these used 53 vCPU-minutes."]}}